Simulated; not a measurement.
{"formula": "CoSb3", "space_group": "Im-3", "property": "the optical frequencies, with the atoms that move in each", "method": {"name": "lattice dynamics at Γ, starting from the crystal as relaxed in revPBE", "program": "our DFT code", "run_in": "revPBE", "as_run": ["Our DFT code calculated the vibrations at Γ by perturbation theory in revPBE, for the relaxed crystal."], "in_general": "The harmonic frequencies at the zone centre of the primitive cell are calculated in the ground state's own method and magnetic order, for a metal or an insulator. They leave out the longitudinal shift, anharmonicity and the rest of the zone, so they can't show that a crystal is stable. Against 15 or more crystals' measurements, r²SCAN's and HSE06's highest frequency was typically 2 or 3% off, more if soft. Our DFT code gives the force constants, or VASP the forces on displaced atoms, from which our own scripts take them. The scripts impose the crystal's symmetry and the acoustic sum rule, and find the modes."}, "notes": ["Our DFT code calculated the vibrations at Γ by perturbation theory in revPBE, for the relaxed crystal."], "structure": {"cell": {"a": 9.167}, "sites": [["Co", "8c", 0.25, 0.25, 0.25], ["Sb", "24g", 0, 0.1591, 0.3339]], "relaxed_in": "revPBE", "starting_structure": "a measured one from the Crystallography Open Database"}, "values": {"lowest_optical_vibration_at_Γ_in_cm⁻¹": 75, "highest_vibration_at_Γ_without_the_longitudinal_shift_in_cm⁻¹": 252}, "notes_on_the_results": {"notes": ["Optical vibrations at Γ in cm⁻¹, each with the element that has the largest share of its kinetic energy: 75 (×3, 98% Sb), 79 (×3, 100% Sb), 103 (×3, 100% Sb), 108 (80% Sb), 112 (×3, 90% Sb), 125 (×2, 80% Sb), 125 (×2, 100% Sb), 135 (×3, 96% Sb), 140 (100% Sb), 143 (×3, 100% Sb), 164 (×3, 90% Sb), 167 (100% Sb), 170 (×3, 100% Sb), 172 (×2, 100% Sb), 227 (×3, 87% Co), 233 (80% Co), 237 (×3, 89% Co), 244 (×2, 80% Co), 252 (×3, 85% Co). In a polar crystal these are the transverse frequencies.", "Each element's frequency in cm⁻¹, if one of its atoms moved in every primitive cell, all in step, with the other atoms held, as a root mean square over sites and directions: Co 225 and Sb 134. The root mean square of all the frequencies at Γ, with the three acoustic ones as zero, is 162 cm⁻¹."]}, "run_times": {"this_calculation": ["Our DFT code, revPBE DFPT Γ-point phonons with their ground state (16 atoms, 5×5×5 k-mesh): 2.5 min on 16 vCPUs (AMD EPYC)."]}}